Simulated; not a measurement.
{"formula": "Mg3Pd4Ga2", "space_group": "P-3m1", "property": "electric field gradients and quadrupole couplings", "method": {"name": "r²SCAN", "program": "our DFT code", "known_error": "In our tests on 74 crystals, 83 quadrupole couplings of various elements lay typically 10% from the measured ones, and within 25% four times in five, though small ones can be far off."}, "notes": ["The gradients are for atoms at rest. Vzz is the tensor's principal value of largest size. A coupling is the size of eQVzz/h, for the isotope's tabulated quadrupole moment Q (Stone, IAEA, INDC(NDS)-0833, 2021). A site's number counts its element's sites in the structure's order."], "caution": "Some of these results are doubtful; see the notes after them.", "values": {"sites": {"Mg1": {"Vzz_1e21_V_per_m2": 0.18, "asymmetry": 0.04, "isotope": "25Mg", "quadrupole_coupling_size_MHz": 0.864, "highest_NQR_line_MHz": 0.259}, "Mg2": {"Vzz_1e21_V_per_m2": 0.23, "asymmetry": 0.01, "isotope": "25Mg", "quadrupole_coupling_size_MHz": 1.1, "highest_NQR_line_MHz": 0.33}, "Pd1": {"Vzz_1e21_V_per_m2": -4.32, "asymmetry": 0.01, "isotope": "105Pd", "quadrupole_coupling_size_MHz": 69.0, "highest_NQR_line_MHz": 20.7}, "Pd2": {"Vzz_1e21_V_per_m2": null}, "Ga": {"Vzz_1e21_V_per_m2": 1.75, "asymmetry": 0.03, "Vzz_axis": "along c (towards a neighbouring Pd)", "isotope": "69Ga", "quadrupole_coupling_size_MHz": 7.23, "highest_NQR_line_MHz": 3.62}}}, "structure": {"cell": {"a": 4.384, "c": 8.334}, "sites": [["Mg", "1a", 0, 0, 0], ["Mg", "2d", "1/3", "2/3", 0.4259], ["Pd", "2c", 0, 0, 0.3243], ["Pd", "2d", "1/3", "2/3", 0.1068], ["Ga", "2d", "1/3", "2/3", 0.7879]], "relaxed_in": "r²SCAN", "starting_structure": "a calculated one from the Alexandria database"}, "ground_state": {"method": "r²SCAN", "program": "our DFT code", "energy_above_hull_meV_per_atom": 35, "magnetic_order": "none"}, "notes_on_the_results": {"notes": ["In 10²¹ V/m², Vzz comes out as +0.34 (asymmetry 0.06) at Pd2. That isn't given as a value, since it changes much with the k-points.", "By Löwdin's projections, Ga's p orbital along the axis of Vzz holds 0.95 electrons, and the two across it 0.93 each on average. These counts move charge from anions to cations, so they compare only between sites with like neighbours, and to about 0.03 electron. In our tests an imbalance of under 0.2 electron followed the gradient poorly.", "The gradient at Pd1 is what is left of large parts that cancel. In our repeats of gradients over 0.3 × 10²¹ V/m² that passed our other checks, our DFT code's and VASP's sizes differed by over a quarter at 3 of 36 sites of Pd and 12 of 55 of Pt.", "At Mg1, Mg2 and Pd1, a coarser mesh of k-points may change the gradient by up to a quarter, or by 0.04 × 10²¹ V/m² where it is small.", "The remaining notes are on the crystal's structure and ground state.", "The crystal's relaxation began in space group C2/m with 9 atoms in the primitive cell, and ended within 0.03 Å of the higher symmetry of space group P-3m1."]}, "run_times": {"this_property": ["Our DFT code, r²SCAN single point with electric field gradients, 2 runs (9 atoms): 19 s (1,350 k-points) and 43 s (2,880 k-points) on 16 vCPUs (AMD EPYC).", "Our DFT code, r²SCAN single point (9 atoms, 720 k-points): 12 s on 16 vCPUs (AMD EPYC).", "Together these used 20 vCPU-minutes."]}}